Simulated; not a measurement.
{"formula": "Hg2As3Br", "space_group": "C2/c", "property": "point defect", "of": {"defect": "Br vacancy"}, "method": {"name": "HSE06 supercell at one k-point, with the atoms held where r²SCAN+rVV10 left them after a search in PBEsol, and corrected for its size", "program": "VASP 6.6.1, with our DFT code for the band gap and the permittivities, and pydefect 0.10.1 for the correction", "known_error": "Seven anion vacancies' levels were 0.5 eV from measured ones on average."}, "notes": ["Charges from +3 to −1 were calculated, in a supercell of 48 atoms whose images lie 10.6 Å apart. There, at one mean-value k-point, away from Γ, VASP relaxed ten defect structures with PBEsol, and then, with r²SCAN+rVV10, the best at each charge that the defect held. A relaxation stops, often at its first step in the second functional, once it is predicted to gain under 4 meV more in the first or 8 meV in the second, and that gain is counted. One that runs out of steps may have up to 50 meV left. The size correction (after Kumagai and Oba) uses a static permittivity of 18 to 21 by axis.", "A shallow level's depth isn't the hybrid's own, since the model takes its mass and permittivity from the study in r²SCAN.", "The remaining notes are on the crystal's structure and ground state.", "Without spin–orbit coupling, a narrow gap in r²SCAN+rVV10 of a compound of Sb, Te, Hg or Tl can be too wide as well as too narrow."], "caution": "Some of these results are doubtful; see the notes after them.", "structure": {"cell": {"a": 8.121, "b": 9.32, "c": 8.171, "beta": 99.25}, "sites": [["Hg", "8f", 0.2213, 0.1321, 0.1538], ["As", "4e", 0, 0.295, 0.25], ["As", "8f", 0.1292, 0.4387, 0.4855], ["Br", "4e", 0, 0.8653, 0.25]], "relaxed_in": "r²SCAN+rVV10", "starting_structure": "a calculated one from the Materials Project"}, "values": {"host_band_gap_eV": 1.46, "stable_charges": [1, 0], "transition_levels": [{"charges": "+1/0", "above_valence_band_eV": 1.45, "below_conduction_band_eV": 0.01, "kind": "shallow donor"}]}, "ground_state": {"method": "r²SCAN+rVV10", "program": "our DFT code", "energy_above_hull_meV_per_atom": 0, "magnetic_order": "none"}, "notes_on_the_results": {"notes": ["VASP then ran HSE06 on two of the defect's structures and on the perfect cell, with the atoms held. Those are the states that were stable in r²SCAN or might become so, and the hybrid hasn't tested any other charge. The valence-band top is the perfect cell's highest level, moved by r²SCAN's step from its k-point to the true top, and the gap of 1.5 eV is HSE06's by our DFT code. These values leave out spin–orbit coupling, which hardly changes the ground state's gap.", "As the Fermi level rises through the gap, the defect's charge goes from +1 to 0. (+1/0) is shallow: no deeper state of its electron was found, and a hydrogen-like model with a calculated band mass of 0.38 free-electron masses binds it by roughly 0.014 eV. No negative state was found to be stable in the gap.", "Counting from the valence-band top, the study from r²SCAN+rVV10's energies, in the same gap, has (+1/0) shallow, about 0.014 eV from the conduction-band bottom by a hydrogen-like model.", "At a charge of +1, its 6 nearest Hg (at first 3.15 to 3.49 Å away) move about 0.1 Å outwards, and its 2 nearest As (at first 3.81 Å away) move about 0.05 Å inwards.", "In HSE06 some of the charge is in a band at a charge of 0, so that state is left out.", "These further numbers aren't settled. A state at a charge of 0 isn't counted, since some of the charge is in a band. If it is counted, then by HSE06's own states, at +1 and 0, (+1/0) lies 0.14 eV inside the conduction band. The energy of so spread an electron depends on the cell. At its one k-point, the perfect crystal's lowest empty level lies 0.49 eV above the conduction-band bottom, and the electron gains up to 0.11 eV by exchange with itself.", "The remaining notes are on the crystal's structure and ground state.", "Learned potentials relaxed some other structures of this formula and put them higher, and DFT didn't calculate them, so one may still be lower."]}, "run_times": {"this_property": ["Our DFT code, r²SCAN single point, 2 runs (12 atoms): 11 s (32 k-points) and 27 s (147 k-points) on 4 vCPUs (AMD EPYC).", "Our DFT code, r²SCAN single point with band energies, 3 runs (12 atoms, 32 k-points): from 8 s (bands at 55 k-points) to 11 s (bands at 72 k-points) on 16 vCPUs (AMD EPYC), summing to 28 s.", "Our DFT code, HSE06 single point with band energies (12 atoms, 63 k-points, bands at 8 k-points): 3.6 min on 16 vCPUs (AMD EPYC).", "Our DFT code, r²SCAN single point with band energies (12 atoms, 75 k-points, bands at 4 k-points): 18 s on 4 vCPUs (Intel Xeon).", "Our DFT code, r²SCAN DFPT Γ-point phonons, permittivity and Born charges with their ground state (12 atoms, 75 k-points, further k-points of its own for the field's response): 3.1 min on 16 vCPUs (Intel Xeon).", "pydefect, finite-size charge corrections, 10 runs: 2 to 3 s each on 4 vCPUs (AMD EPYC), summing to 28 s.", "Its runs, timed or not, include those on the perfect crystal, and the semilocal search for the defect's structures."]}}